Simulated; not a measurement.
{"material": "amorphous SiO₂/largely crystalline HfO₂ with an oxide layer of 50% C and 50% Sr", "family": "dipole layers between amorphous silica and largely crystalline hafnia", "design": {"dopant": "C", "codopant": "Sr", "share": 50}, "added_cations_1e14_per_cm2": {"C": 3.63, "Sr": 3.63}, "method": "Learned potentials made this structure. NEP89 quenched the two films, and PET-MAD relaxed them, and then, with every mass set to 25 u, melted the middle of the stack at 5000 K, held it at 3200 K for 4.5 ps, cooled it to 1400 K in 9 ps and then to 100 K, and relaxed it. r²SCAN at 500 eV (PAW, Γ point, dipole correction) then relaxed it for up to 12 steps, towards 0.12 eV/Å. Atoms tagged 0 stayed where the potentials put them, and those tagged 2 moved as one body. The undoped stacks' and crystalline oxides' values were calculated beforehand in the DFT code, with the same PAW files. A threshold shift is the vacuum step of a blank, which is the same stack with a layer of HfO₂, less this stack's. In trials with C alone, no chain of bonds joined the silica to the hafnia in 12 of 16 cells. The shift of such a cell is that of two separate faces with the oxide between them, and not of a bonded gate stack. About half of the carbon was free CO₂.", "check_against_measurements": "This method missed its check: for six elements, differences between mean shifts were 0.32 V off, where 0.25 was allowed and predicting no change gives 0.44. That supports a large change's direction, and not its size. The other quantities are unchecked. No measured shift was compared for C. Measured with Sr alone, in other stacks: the most negative of five caps of unknown dose (Kirsch et al., Applied Physics Letters, 2008), whose shifts were 0.25 to 0.6 V in size (Sivasubramani et al., VLSI Symposium 2007).", "limits": "There is no silicon channel, gate metal or fixed charge, and the layer was put at the interface by hand. The potentials have no explicit long-range electrostatics. PET-MAD's energies favour large dipoles more than r²SCAN's do, so it probably exaggerates differences between layers. The slab's free faces can set its gap. The melt's height is fixed by an assumed volume for each oxide, which the added thickness mostly repeats.", "note": "This is one small glass. Its step scatters from glass to glass by 0.6 to 1.2 V, depending on the layer, so only the mean of many is a prediction. A state's shares are as the DFT code divides it among the atoms, and another division would give other shares.", "zero_of_the_shifts": "The blank only adds HfO₂ to HfO₂, which should shift nothing, yet its vacuum step lies 0.26 ± 0.05 V from that of the stack with no layer, for an unknown cause. So the zero of these shifts is unsure by about that much, and those from the blank were mostly more negative than the measured ones.", "threshold_shift_of_all_cells_V": {"mean": -0.908, "standard_error": 0.102, "cells": 125, "mean_from_the_stack_with_no_layer": -0.639}, "r2SCAN": {"vacuum_step_hafnia_less_silica_eV": 0.054, "slab_gap_eV": 4.181, "highest_filled_state_shares": {"Si": 0.0, "O": 0.95, "Hf": 0.05, "Sr": 0.0, "C": 0.0}, "lowest_empty_state_shares": {"Si": 0.22, "O": 0.68, "Hf": 0.02, "Sr": 0.03, "C": 0.04}, "threshold_shift_V": -1.966, "largest_force_left_eV_per_angstrom": 2.886, "dopants": {"C": {"effective_coordination_number": 2.18, "oxygen_bond_angstrom": 1.195, "share_of_its_oxygens_on_Si": 0.0, "share_of_its_oxygens_on_Hf": 0.22}, "Sr": {"effective_coordination_number": 6.08, "oxygen_bond_angstrom": 2.58, "share_of_its_oxygens_on_Si": 0.41, "share_of_its_oxygens_on_Hf": 0.55}}, "Si_O_Si_bridges": 44, "oxygens_on_one_Si": 8, "O_O_bonds": 0}, "structure_from_the_learned_potentials": {"cell_angstrom": [10.5, 10.5, 30.0], "elements": "Si Si O O O O Si Si O Si Si Si O O Si O O O O O Si Si Si O Si Si O O Si Si O Si O O O O O Si Si O O O O O O O O O O O Si O Si O O O Si O O O Si O O O O O O O O Si Si O O O O O O O O Hf Hf O Hf Hf O O Hf O O Hf Hf O O O Hf O O O O O O O Hf O O Hf Hf Hf Hf O O Hf Hf O O O Hf Hf O O O O O O Hf O O Hf Hf O O O O Hf O O Hf O O O Hf O Hf O O O Sr C O O O O C O Sr O O O O C Sr Sr C O", "tags": "01010001011101111101010101100000111011110001101110110101101000011001101012222211222222211221121212121111111222211221222111212212121221111122111111111111111111111111", "positions_angstrom": [[0.085, 1.847, 6.472], [1.134, 8.275, 9.556], [5.733, 1.923, 9.135], [10.277, 7.612, 10.159], [9.48, 2.924, 5.841], [9.494, 8.159, 6.412], [8.336, 3.964, 6.468], [1.242, 8.616, 12.476], [6.788, 7.422, 6.182], [2.998, 4.588, 10.874], [6.838, 1.796, 10.321], [8.901, 10.222, 16.006], [6.843, 3.628, 5.893], [6.098, 6.898, 12.169], [4.709, 7.177, 11.404], [3.723, 3.296, 10.181], [3.834, 7.804, 12.601], [10.232, 9.205, 12.548], [8.656, 5.58, 6.363], [7.657, 4.918, 13.04], [0.212, 9.227, 6.763], [0.186, 4.732, 10.306], [4.4, 2.756, 8.74], [6.473, 1.565, 13.784], [8.275, 7.118, 6.844], [9.029, 6.742, 9.625], [1.742, 8.869, 10.939], [4.267, 8.167, 5.401], [3.259, 9.254, 6.151], [3.869, 7.798, 8.519], [1.657, 8.867, 6.04], [5.261, 3.991, 6.154], [6.026, 4.75, 15.224], [9.871, 5.444, 9.122], [0.418, 4.817, 14.402], [4.216, 2.88, 5.529], [1.248, 7.043, 13.024], [3.746, 8.968, 13.799], [7.616, 6.323, 12.346], [1.737, 4.884, 9.926], [1.594, 2.156, 5.923], [10.28, 0.24, 6.276], [2.362, 7.375, 8.947], [4.699, 7.927, 9.952], [8.979, 1.198, 15.325], [8.092, 7.309, 8.464], [8.312, 1.587, 9.593], [2.363, 4.561, 12.426], [6.946, 3.03, 11.311], [3.715, 9.208, 7.721], [6.315, 0.206, 12.852], [8.085, 6.317, 10.806], [5.203, 6.975, 6.08], [4.948, 10.001, 13.342], [8.313, 3.641, 8.048], [8.51, 7.348, 13.196], [8.909, 8.873, 13.426], [0.012, 2.103, 8.074], [10.423, 5.127, 11.857], [4.516, 6.73, 7.52], [3.172, 1.799, 6.2], [5.078, 5.465, 5.454], [3.427, 1.845, 7.811], [4.178, 5.66, 11.038], [10.074, 3.241, 10.294], [3.462, 0.288, 5.644], [4.916, 3.97, 7.766], [5.018, 6.508, 17.253], [6.35, 0.521, 11.262], [9.313, 2.744, 8.942], [1.025, 5.427, 13.038], [0.502, 9.185, 8.382], [9.341, 9.027, 14.964], [4.432, 4.352, 22.786], [1.956, 2.596, 24.544], [4.765, 6.101, 24.598], [10.014, 2.594, 24.599], [1.956, 6.099, 24.545], [5.379, 2.371, 16.703], [9.831, 4.628, 16.212], [3.322, 9.598, 23.071], [7.205, 9.6, 24.543], [5.91, 7.847, 24.173], [0.658, 4.344, 24.174], [4.432, 0.849, 22.787], [1.904, 7.849, 22.586], [0.657, 7.845, 24.173], [5.841, 9.334, 20.304], [3.619, 2.467, 14.1], [0.66, 0.845, 24.174], [8.573, 9.597, 23.071], [10.354, 6.169, 17.264], [0.188, 8.178, 19.652], [9.684, 0.846, 22.786], [6.925, 1.636, 15.764], [7.155, 7.845, 22.586], [2.73, 7.982, 18.469], [1.956, 9.597, 24.544], [0.205, 0.583, 19.691], [7.206, 6.1, 24.546], [3.217, 5.64, 16.076], [2.766, 9.604, 20.877], [4.517, 2.402, 18.55], [0.66, 1.572, 12.327], [6.048, 6.031, 20.136], [2.097, 7.715, 20.279], [2.35, 4.362, 20.336], [3.321, 6.101, 23.071], [5.907, 0.848, 24.174], [4.764, 9.598, 24.598], [7.202, 2.597, 24.543], [6.95, 7.753, 20.516], [9.656, 2.504, 19.259], [10.015, 6.095, 24.596], [1.905, 4.348, 22.588], [8.214, 7.858, 18.906], [8.571, 2.595, 23.072], [8.572, 6.096, 23.071], [4.762, 2.601, 24.599], [8.311, 9.66, 20.934], [3.022, 1.057, 18.629], [3.214, 6.142, 20.98], [9.682, 4.344, 22.787], [0.868, 2.942, 20.132], [3.322, 2.6, 23.071], [7.154, 0.847, 22.587], [10.121, 3.134, 17.367], [5.907, 4.349, 24.175], [7.133, 4.411, 20.479], [7.152, 4.349, 22.588], [8.511, 6.163, 20.992], [1.905, 0.85, 22.586], [9.683, 7.847, 22.784], [9.388, 9.647, 19.193], [3.407, 4.087, 18.718], [5.941, 2.867, 20.021], [6.822, 0.769, 20.32], [8.629, 4.456, 19.054], [4.433, 7.85, 22.785], [10.014, 9.595, 24.598], [2.056, 0.976, 20.359], [0.912, 5.786, 19.949], [9.646, 6.314, 19.241], [8.392, 2.596, 20.939], [2.208, 9.515, 13.422], [7.924, 3.532, 15.439], [5.458, 3.967, 12.946], [2.764, 2.439, 14.891], [7.271, 10.238, 16.332], [8.278, 0.938, 18.89], [5.651, 0.736, 18.768], [1.735, 1.108, 10.329], [1.197, 1.325, 11.32], [3.704, 8.622, 15.341], [1.326, 8.142, 16.587], [7.953, 5.624, 16.019], [7.664, 9.836, 13.095], [1.908, 2.4, 15.657], [9.895, 9.822, 17.21], [7.21, 4.701, 15.544], [4.675, 9.272, 17.97], [8.868, 2.904, 12.886], [4.123, 6.06, 16.674], [3.267, 2.543, 20.972]]}, "structure_after_r2SCAN": {"cell_angstrom": [10.5, 10.5, 30.0], "elements": "Si Si O O O O Si Si O Si Si Si O O Si O O O O O Si Si Si O Si Si O O Si Si O Si O O O O O Si Si O O O O O O O O O O O Si O Si O O O Si O O O Si O O O O O O O O Si Si O O O O O O O O Hf Hf O Hf Hf O O Hf O O Hf Hf O O O Hf O O O O O O O Hf O O Hf Hf Hf Hf O O Hf Hf O O O Hf Hf O O O O O O Hf O O Hf Hf O O O O Hf O O Hf O O O Hf O Hf O O O Sr C O O O O C O Sr O O O O C Sr Sr C O", "tags": "01010001011101111101010101100000111011110001101110110101101000011001101012222211222222211221121212121111111222211221222111212212121221111122111111111111111111111111", "positions_angstrom": [[0.085, 1.847, 6.472], [1.14, 8.282, 9.55], [5.733, 1.923, 9.135], [10.272, 7.634, 10.159], [9.48, 2.924, 5.841], [9.494, 8.159, 6.412], [8.336, 3.964, 6.468], [1.379, 8.7, 12.404], [6.788, 7.422, 6.182], [3.18, 4.634, 10.825], [6.845, 1.874, 10.328], [9.351, 10.271, 15.596], [6.843, 3.628, 5.893], [6.359, 7.037, 11.907], [4.889, 7.209, 11.301], [3.801, 3.28, 10.183], [4.073, 7.831, 12.552], [10.382, 9.319, 12.44], [8.656, 5.58, 6.363], [7.702, 4.914, 12.996], [0.212, 9.227, 6.763], [0.357, 4.772, 10.169], [4.4, 2.756, 8.74], [6.82, 1.517, 13.776], [8.275, 7.118, 6.844], [9.116, 6.68, 9.541], [1.84, 8.906, 10.863], [4.267, 8.167, 5.401], [3.259, 9.254, 6.151], [3.869, 7.798, 8.519], [1.657, 8.867, 6.04], [5.261, 3.991, 6.154], [6.494, 5.094, 15.358], [10.11, 5.528, 8.943], [0.638, 4.905, 14.246], [4.216, 2.88, 5.529], [1.426, 7.144, 12.945], [4.009, 9.139, 13.57], [7.751, 6.23, 12.165], [1.919, 4.857, 9.84], [1.594, 2.156, 5.923], [10.28, 0.24, 6.276], [2.362, 7.375, 8.947], [4.749, 8.003, 9.883], [9.325, 1.225, 14.856], [8.092, 7.309, 8.464], [8.331, 1.656, 9.626], [2.571, 4.678, 12.367], [6.838, 3.078, 11.354], [3.715, 9.208, 7.721], [6.564, 0.247, 12.774], [8.254, 5.97, 10.646], [5.203, 6.975, 6.08], [5.067, 10.192, 12.978], [8.313, 3.641, 8.048], [8.797, 7.272, 12.818], [9.057, 8.78, 13.227], [0.012, 2.103, 8.074], [10.645, 5.221, 11.711], [4.516, 6.73, 7.52], [3.172, 1.799, 6.2], [5.078, 5.465, 5.454], [3.427, 1.845, 7.811], [4.35, 5.715, 10.908], [10.127, 3.333, 10.223], [3.462, 0.288, 5.644], [4.916, 3.97, 7.766], [5.878, 7.245, 16.759], [6.636, 0.508, 11.185], [9.313, 2.744, 8.942], [1.221, 5.528, 12.899], [0.502, 9.185, 8.382], [9.542, 8.886, 14.753], [5.444, 4.897, 22.2], [2.968, 3.142, 23.958], [5.777, 6.647, 24.012], [11.027, 3.14, 24.012], [2.968, 6.644, 23.959], [5.592, 2.624, 15.976], [10.347, 4.948, 16.134], [4.334, 10.144, 22.485], [8.217, 10.145, 23.956], [6.922, 8.393, 23.586], [1.67, 4.889, 23.588], [5.444, 1.395, 22.201], [2.916, 8.394, 21.999], [1.669, 8.39, 23.586], [6.851, 10.048, 19.562], [3.501, 2.037, 13.727], [1.673, 1.39, 23.588], [9.585, 10.143, 22.485], [11.207, 6.556, 16.811], [1.181, 8.683, 18.989], [10.697, 1.391, 22.2], [7.441, 1.795, 15.866], [8.167, 8.39, 21.999], [3.683, 8.438, 17.991], [2.968, 10.142, 23.958], [1.215, 1.058, 19.088], [8.218, 6.646, 23.959], [3.927, 6.335, 15.875], [3.766, 10.122, 20.334], [5.283, 2.961, 17.93], [0.925, 1.895, 12.387], [7.025, 6.609, 19.567], [3.05, 8.221, 19.769], [3.293, 4.902, 19.805], [4.333, 6.646, 22.485], [6.919, 1.393, 23.587], [5.776, 10.143, 24.012], [8.214, 3.142, 23.957], [7.876, 8.364, 19.939], [10.688, 2.925, 18.764], [11.027, 6.641, 24.01], [2.917, 4.893, 22.002], [9.17, 8.367, 18.403], [9.584, 3.14, 22.486], [9.584, 6.641, 22.485], [5.774, 3.146, 24.013], [9.282, 10.194, 20.366], [4.056, 1.422, 18.182], [4.217, 6.658, 20.397], [10.694, 4.889, 22.201], [1.847, 3.413, 19.699], [4.334, 3.145, 22.485], [8.166, 1.392, 22.001], [11.086, 3.375, 16.905], [6.919, 4.894, 23.588], [8.083, 4.969, 19.88], [8.164, 4.895, 22.002], [9.45, 6.65, 20.411], [2.917, 1.395, 22.0], [10.695, 8.392, 22.198], [10.345, 10.142, 18.625], [4.22, 4.622, 18.097], [6.879, 3.419, 19.369], [7.814, 1.422, 19.681], [9.576, 4.959, 18.367], [5.445, 8.395, 22.198], [11.027, 10.141, 24.012], [3.016, 1.486, 19.874], [1.838, 6.313, 19.522], [10.608, 6.855, 18.731], [9.308, 3.12, 20.341], [2.398, 9.567, 13.328], [8.332, 3.741, 15.568], [5.578, 3.709, 13.462], [2.846, 1.667, 14.649], [7.812, 10.279, 16.161], [9.275, 1.432, 18.326], [6.833, 1.55, 17.815], [1.969, 1.09, 10.478], [1.448, 1.48, 11.426], [4.175, 9.029, 15.134], [2.074, 8.544, 16.227], [8.5, 5.922, 15.873], [7.731, 9.652, 13.017], [2.174, 1.279, 15.538], [10.579, 10.115, 16.63], [7.69, 4.979, 15.586], [5.462, 9.858, 17.418], [8.996, 2.916, 12.868], [4.902, 6.782, 16.335], [4.284, 3.075, 20.358]]}, "run_times": ["melt and quench of 2 cells with the learned potential PET-MAD, 64 runs (164 atoms): 3,120 to 6,365 s each on 4 vCPUs (AMD EPYC, Intel Xeon).", "r²SCAN relaxation, 126 runs (164 atoms): 110 to 1,113 s each on 16 vCPUs (AMD EPYC, Intel Xeon).", "HSE06 single point, 4 runs (164 atoms): 417 to 576 s each on 16 vCPUs (AMD EPYC)."]}